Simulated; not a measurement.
{"formula": "Rh2MnSb", "space_group": "Fm-3m", "property": "magnetocrystalline anisotropy and orbital moments", "method": {"name": "r²SCAN with spin–orbit coupling, by second variation with a local stand-in for r²SCAN's exchange–correlation kernel in the spins' response", "program": "dft", "known_error": "We haven't tested its orbital moments against measurements."}, "notes": ["Orbital moments are means over a site's atoms, within atomic spheres, in second variation, and positive where parallel to the atom's spin.", "The finest k-mesh has 729 points, with 47 empty bands and a smearing of 0.1 eV.", "The remaining notes are on the crystal's structure and ground state.", "r²SCAN can give a metal moments that are too large, or that the real one lacks, and can choose the wrong order."], "caution": "The crystal's structure or ground state is in some doubt; see the notes after the results.", "values": {"anisotropy_constant_MJ_per_m3": null, "spin_magnetisation_T": 1.05, "orbital_moments_μB": {"spins along a": {"Rh": 0.037, "Mn": 0.016}}}, "structure": {"cell": {"a": 6.281}, "sites": [["Rh", "8c", 0.25, 0.25, 0.25], ["Mn", "4a", 0, 0, 0], ["Sb", "4b", 0.5, 0.5, 0.5]], "relaxed_in": "r²SCAN", "starting_structure": "a calculated one from the Alexandria database"}, "ground_state": {"method": "r²SCAN", "program": "dft", "energy_above_hull_meV_per_atom": 61, "magnetic_order": "ferromagnetic"}, "notes_on_the_results": {"notes": ["Spin–orbit coupling is added to the collinear state by second variation. In r²SCAN the spin moments within atomic spheres are Rh 0.66, Mn 4.08, Sb 0.05 μB.", "The crystal and its order are cubic, so to second order in the coupling no direction is favoured. The fourth-order constant that is left isn't calculated. In a metal it is usually some hundredths of a MJ/m³, but can be much more where an atom has a large orbital moment.", "The remaining notes are on the crystal's structure and ground state.", "Another structure of this formula, one from Alexandria in space group I4/mmm, lies 32 meV per atom below the crystal."]}, "run_times": {"this_property": ["r²SCAN single point with force-theorem magnetic anisotropy (4 atoms, 9×9×9 k-mesh, spin-polarised): 28 s on 4 vCPUs (Intel Xeon)."]}}